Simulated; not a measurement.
{"formula": "Tl2TeCl6", "space_group": "Fm-3m", "property": "phonon spectrum", "method": {"name": "harmonic phonons by finite displacements in r²SCAN+rVV10", "program": "Our DFT code for the forces and phonopy 4.13 for the interpolation, with our own scripts for the force constants and sums", "known_error": "In our tests of r²SCAN, 11 of 136 crystals with a measured structure had an imaginary mode, and in 7 crystals whose lowest mode was at 20i to 73i cm⁻¹, VASP's lay within 9 cm⁻¹ of it."}, "notes": ["The force constants are from frozen waves at 6 distinct wavevectors, on a superlattice that is at least 20 Å across.", "The LO–TO splitting is from Born charges and ε∞ found by perturbation theory in our DFT code with r²SCAN.", "The zone's boundary is listed only where a wave doubles the cell.", "The dispersion's lines are in the reciprocal axes of the conventional cell, and run from Γ up to the wave that doubles the primitive cell. A point with * is interpolated, which is least sure for the lowest branches, and can make a real mode imaginary. At ζ = 0 the longitudinal modes have their shift for that direction.", "A negative frequency is an imaginary one.", "The vibrations are calculated without spin–orbit coupling, which can shift them with such heavy atoms.", "The remaining notes are on the crystal's structure and ground state.", "Without spin–orbit coupling, the gap in r²SCAN+rVV10 of a halide of Tl or Pb is typically about 10% too narrow."], "caution": "Some of these results are doubtful; see the notes after them.", "values": {"has_imaginary_modes": true, "most_imaginary_frequency_cm-1": -34, "most_imaginary_at": "Γ", "highest_frequency_cm-1": 305, "optical_frequencies_at_gamma_cm-1": [-34, -34, -34, 22, 22, 22, 25, 25, 25, 93, 93, 93, 123, 123, 123, 134, 134, 134, 249, 249, 250, 250, 250, 305], "frequencies_at_zone_boundary_cm-1": {"X": [-31, 19, 19, 20, 20, 20, 47, 53, 53, 75, 78, 78, 89, 89, 97, 109, 115, 115, 119, 119, 149, 246, 246, 250, 259, 273, 293], "L": [16, 16, 20, 23, 23, 35, 35, 40, 48, 50, 50, 76, 79, 99, 99, 111, 111, 125, 125, 135, 138, 224, 224, 259, 259, 296, 303]}, "dispersion_cm-1": {"(ζ, 0, 0)": {"ζ = 0": [-34, -34, -34, 0, 0, 0, 22, 22, 22, 25, 25, 55, 93, 93, 93, 123, 123, 126, 134, 134, 134, 249, 249, 250, 250, 298, 305], "ζ = 1/2": [-32, 16, 16, 21, 21, 21, 36, 38, 38, 42, 42, 64, 94, 94, 95, 117, 121, 121, 127, 127, 142, 248, 248, 250, 255, 284, 301], "ζ = 1": [-31, 19, 19, 20, 20, 20, 47, 53, 53, 75, 78, 78, 89, 89, 97, 109, 115, 115, 119, 119, 149, 246, 246, 250, 259, 273, 293]}, "(ζ, ζ, 0)": {"ζ = 0": [-34, -34, -34, 0, 0, 0, 22, 22, 22, 25, 25, 55, 93, 93, 93, 123, 123, 126, 134, 134, 134, 249, 249, 250, 250, 298, 305], "ζ = 1/2": [18, 19, 20, 21, 23, 36, 37, 39, 41, 50, 54, 69, 86, 97, 103, 105, 119, 123, 127, 132, 135, 224, 250, 253, 259, 289, 298], "ζ = 1": [-31, 19, 19, 20, 20, 20, 47, 53, 53, 75, 78, 78, 89, 89, 97, 109, 115, 115, 119, 119, 149, 246, 246, 250, 259, 273, 293]}, "(ζ, ζ, ζ)": {"ζ = 0": [-34, -34, -34, 0, 0, 0, 22, 22, 22, 25, 25, 55, 93, 93, 93, 123, 123, 126, 134, 134, 134, 249, 249, 250, 250, 298, 305], "ζ = 1/4*": [3, 3, 16, 16, 16, 22, 23, 23, 34, 37, 37, 63, 87, 98, 98, 114, 114, 131, 131, 131, 138, 239, 239, 254, 254, 296, 305], "ζ = 1/2": [16, 16, 20, 23, 23, 35, 35, 40, 48, 50, 50, 76, 79, 99, 99, 111, 111, 125, 125, 135, 138, 224, 224, 259, 259, 296, 303]}}, "density_of_states": {"bin_width_cm-1": 20, "percent_of_modes": [11, 14, 12, 6, 9, 11, 12, 1, 0, 0, 0, 4, 11, 1, 6, 1], "percent_imaginary": 1.9}, "mean_frequency_cm-1": null, "zero_point_energy_meV_per_atom": null, "vibrational_entropy_J_per_K_mol_atoms": null, "isochoric_heat_capacity_J_per_K_mol_atoms": null}, "structure": {"cell": {"a": 10.003}, "sites": [["Tl", "8c", 0.25, 0.25, 0.25], ["Te", "4a", 0, 0, 0], ["Cl", "24e", 0.2537, 0, 0]], "relaxed_in": "r²SCAN+rVV10", "starting_structure": "a measured one from the Crystallography Open Database"}, "ground_state": {"method": "r²SCAN+rVV10", "program": "our DFT code", "energy_above_hull_meV_per_atom": 0, "magnetic_order": "none"}, "notes_on_the_results": {"notes": ["There are imaginary modes at 3 of the 6 wavevectors that were calculated. The lowest calculated mode is 34i cm⁻¹ at Γ. It has 100% of its kinetic energy on Cl. Cl moves furthest. So the crystal would distort at 0 K, unless zero-point motion prevents it. Heat can make such a structure stable, which harmonic phonons can't show.", "The optical frequencies at Γ are without the shift of the longitudinal modes, which takes none above the highest.", "The sums over the modes don't count as values, since they need every mode to be real. With every imaginary mode, which is 1.9% of all, taken as a real one of the same size, the sums over the zone give a mean frequency of 112 cm⁻¹, a zero-point energy of 20.8 meV per atom, and at 298 K an entropy of 50.3 and a heat capacity of 24.0 J/(K·mol of atoms). The lowest gap in the spectrum runs from 149 to 223 cm⁻¹."]}, "run_times": {"this_property": ["Our DFT code, r²SCAN+rVV10 single point, 5 runs (9 atoms, 4×4×4 k-mesh): 9 to 18 s each on 4 vCPUs (AMD EPYC), summing to 80 s.", "Our DFT code, r²SCAN+rVV10 single point, 18 runs: from 10 s (18 atoms, 32 k-points) to 29 s (36 atoms, 16 k-points) on 16 vCPUs (AMD EPYC), summing to 5.7 min.", "Our DFT code, r²SCAN DFPT permittivity and Born charges with their ground state (9 atoms, 4×4×4 k-mesh, further k-points of its own for the field's response): 19 s on 4 vCPUs (AMD EPYC).", "phonopy, phonon spectrum and thermal properties from given force constants (9 atoms): 2 s on 4 vCPUs (AMD EPYC).", "phonopy, phonon density of states from given force constants (9 atoms): 3 s on 4 vCPUs (AMD EPYC).", "phonopy, phonon dispersion from given force constants (9 atoms): 2 s on 4 vCPUs (AMD EPYC).", "Together these used 99 vCPU-minutes."]}}